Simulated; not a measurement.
{"formula": "Ag3Sn2Ge3P6", "space_group": "I-43m", "property": "lattice thermal conductivity", "of": {"temperature_K": 300}, "method": {"name": "the phonons' Boltzmann equation with three-phonon, four-phonon and isotope scattering, and wave-like tunnelling between branches, on forces from r²SCAN", "program": "The DFT code, phono3py 4.13 and FourPhonon 1.3, with our own scripts for the force constants and the isotopes' scattering", "known_error": "In our test of r²SCAN near 300 K on 44 crystals that are bonded in three dimensions, it lay typically 13% above single crystals' measured values and 50% above polycrystals', and one in ten was off by a factor of 2. Our tests used an earlier version of our scripts."}, "notes": ["The conductivity is a mean over directions, for the perfect lattice as it is at 0 K, whether or not that survives to this temperature.", "The force constants were fitted to the forces in 46 randomly displaced supercells, with Born charges found by perturbation theory with r²SCAN.", "The strongest bonds set the cubic forces' share, which says little of a loosely held atom.", "The carriers' medians are weighted by the heat that each mode carries, and that of the free path needn't be the product of the other two. These medians follow whichever modes still carry the heat, so more scattering can raise them.", "Branches are counted from the lowest at each wavevector.", "The phonons' mesh has 125 wavevectors, and a listed mode's share of the heat is that of all its equivalent wavevectors together. The modes nearest Γ also stand for the longer waves that the mesh misses, so their shares, and those of the lowest frequencies, depend on the mesh.", "Tunnelling between branches is in the conductivity, and is left out of the shares of the heat and of the medians.", "The grains' walls are taken to scatter every phonon.", "Wavevectors q are in the reciprocal axes of the conventional cell.", "The values leave out spin–orbit coupling."], "caution": "The crystal's structure or ground state is in some doubt; see the notes after the results.", "values": {"conductivity_W_per_m_K": 1.1, "isotopically_pure_conductivity_W_per_m_K": 1.1, "conductivity_in_100_nm_grains_W_per_m_K": 0.88, "frequency_below_which_heat_is_carried_in_100_nm_grains_cm-1": {"50%": 37, "90%": 310}, "percent_of_heat_by_the_lowest_three_branches_in_100_nm_grains": 65, "lattice_thermal_diffusivity_mm2_per_s": 0.62, "isochoric_heat_capacity_MJ_per_m3_K": 1.8, "heat_carriers": {"median_free_path_nm": null, "median_speed_km_per_s": 1.9, "median_lifetime_ps": null, "percent_of_heat_capacity_that_carries_half_the_heat": null}, "frequency_below_which_heat_is_carried_cm-1": {"50%": 35, "90%": 275}, "percent_of_heat_by_frequency_cm-1": {"0 to 50": 74, "50 to 100": 12, "100 to 150": 3, "150 to 200": 1, "200 to 250": 0, "250 to 300": 1, "300 to 350": 7, "over 350": 2}, "percent_of_heat_by_branch": {"1": 31, "2": 25, "3": 17, "4": 0, "5": 0, "6": 0, "7 to 84": 26}, "modes_that_carry_the_most_heat": [{"branch": 1, "at": "q = (1/5, 1/5, 0)", "equivalent_wavevectors": 12, "frequency_cm-1": 18, "speed_km_per_s": 2.0, "lifetime_ps": null, "percent_of_heat": null}, {"branch": 2, "at": "q = (1/5, 1/5, 0)", "equivalent_wavevectors": 12, "frequency_cm-1": 26, "speed_km_per_s": 2.6, "lifetime_ps": null, "percent_of_heat": null}, {"branch": 3, "at": "q = (1/5, 1/5, 0)", "equivalent_wavevectors": 12, "frequency_cm-1": 40, "speed_km_per_s": 3.6, "lifetime_ps": null, "percent_of_heat": null}, {"branch": 1, "at": "q = (2/5, 1/5, 1/5)", "equivalent_wavevectors": 24, "frequency_cm-1": 34, "speed_km_per_s": 1.9, "lifetime_ps": null, "percent_of_heat": null}, {"branch": 2, "at": "q = (2/5, 1/5, 1/5)", "equivalent_wavevectors": 24, "frequency_cm-1": 36, "speed_km_per_s": 1.7, "lifetime_ps": null, "percent_of_heat": null}, {"branch": 1, "at": "q = (2/5, 0, 0)", "equivalent_wavevectors": 6, "frequency_cm-1": 34, "speed_km_per_s": 2.1, "lifetime_ps": null, "percent_of_heat": null}, {"branch": 2, "at": "q = (2/5, 0, 0)", "equivalent_wavevectors": 6, "frequency_cm-1": 34, "speed_km_per_s": 2.1, "lifetime_ps": null, "percent_of_heat": null}, {"branch": 1, "at": "q = (2/5, 2/5, 0)", "equivalent_wavevectors": 12, "frequency_cm-1": 34, "speed_km_per_s": 1.5, "lifetime_ps": null, "percent_of_heat": null}], "heat_capacity_weighted_anharmonic_linewidth_percent_of_frequency": 2.9, "cubic_forces_at_classical_thermal_displacements_percent_of_harmonic": 17, "four_phonon_percent_of_heat_carrying_phonons_scattering": 13, "tunnelling_percent_of_conductivity": 20}, "structure": {"cell": {"a": 10.541}, "sites": [["Ag", "12e", 0.1941, 0, 0], ["Sn", "8c", 0.2064, 0.2064, 0.2064], ["Ge", "12d", 0.25, 0.5, 0], ["P", "24g", 0.1253, 0.1253, 0.6341]], "relaxed_in": "r²SCAN", "starting_structure": "a measured one from the Crystallography Open Database"}, "ground_state": {"method": "r²SCAN", "program": "dft", "energy_above_hull_meV_per_atom": 0, "magnetic_order": "none"}, "notes_on_the_results": {"notes": ["The isotopes' scattering is by Tamura's formula, with each atom's density of modes from our own sum over 11,904 wavevectors, in place of phono3py's widths. The Boltzmann equation's time includes two further solutions that were made as checks.", "The conductivity may not be converged, since in the relaxation-time approximation it changes by 19% between a coarser mesh of phonons and this one.", "In a piezoelectric crystal single modes' lifetimes are sensitive to the dynamical quadrupoles, which are left out. So the listed modes have no lifetimes or shares of the heat, and only the speed is given for the carriers.", "The conductivity would be 15% higher without four-phonon scattering, and 1% higher in the relaxation-time approximation.", "Our own correction for the longest sound waves, which phono3py's mesh samples poorly, gives 19% of the conductivity.", "Tunnelling isn't calculated again for the mean values without four-phonon scattering, with one isotope of each element and in grains, but is held at 0.22 W/(m K).", "By the fitted force constants, the lowest optical mode at Γ is 47 cm⁻¹, with 93% of its kinetic energy on Ag; and the lowest mode of the waves that double the cell, at N, is 39 cm⁻¹, moving the atoms mostly across the wavevector, with 76% of its kinetic energy on Ag and 15% on Sn. Under 40 cm⁻¹ the fit can be off by tens of cm⁻¹, and can hide a weak instability.", "A separate calculation of its harmonic spectrum, by frozen waves, found no imaginary mode at its own wavevectors.", "The remaining notes are on the crystal's structure and ground state.", "The ground state's band edges weren't searched for again with spin–orbit coupling, so its gap with that may be too wide.", "In r²SCAN, a gap as narrow as this crystal's is often half the real one, or less."]}, "run_times": {"this_property": ["Drawing of randomly displaced supercells: 2 s on 4 vCPUs (AMD EPYC).", "r²SCAN single point, 50 runs: from 18 s (84 atoms, 4 k-points) to 2.5 min (140 atoms, 12 k-points) on 16 vCPUs (AMD EPYC), summing to 35 min.", "r²SCAN DFPT permittivity and Born charges with their ground state (28 atoms, 4×4×4 k-mesh, further k-points of its own for the field's response): 3.8 min on 16 vCPUs (AMD EPYC).", "phono3py and FourPhonon, phonon Boltzmann transport with three-phonon scattering and randomly sampled four-phonon processes, after a fit of force constants to given forces (28 atoms, 125 three-phonon q-points): 3.1 min on 16 vCPUs (Intel Xeon).", "Together these used 11 vCPU-hours."]}}